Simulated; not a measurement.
{"formula": "CsZn2PuBr8", "space_group": "R-3", "property": "orbital make-up of the electronic states", "method": {"name": "r²SCAN+U (U = 1 eV on Pu), with Löwdin's projections of the states", "program": "dft", "known_error": "We haven't tested it with a U on an f shell, and without a U another choice of orbitals often changes a share by 10 to 60% of itself, and typically moves a centre by 0.1 eV, or by 0.3 for an early metal's d and 0.7 for a metal's p."}, "notes": ["The DFT code projects the states on free atoms' orbitals, made orthogonal by Löwdin's method, and our own script averages over energy, so counts and shares are approximate.", "A shell's centre is the mean energy of the middle 80% of its filled states, over all its element's atoms, and its marks are the means around their 10% and 90% points. Its count includes its share of the bonds, so a formally empty shell has one too.", "In our tests against measurement (in arXiv:1505.05245 and arXiv:2007.11150), r²SCAN put the d states of Zn and Cd 1.6 to 3.2 eV too high.", "Energies are from the valence-band top, and states are counted down to −12 eV, or −17 for Cs 5p, Zn 3d, Pu 6d and Br 4p. A shell may have gaps between its marks, so its centre is a mean and needn't be a level. Weight in a distant band can pull a mark far out, and the centre too.", "The U lowers the filled states of the shell that it acts on and raises the empty ones, so these figures depend on its size.", "In reality the 5f states of Pu are much changed by spin–orbit coupling and by correlation, which are left out, so their figures are only a rough guide.", "The shares of the highest filled and the lowest empty state are means over any states that are degenerate with them. Those within 0.3 eV can differ, since a flatter band nearby can outweigh that state.", "The rest of the states lies in shells that aren't named, such as most elements' outer s, or in no orbital, as between the atoms. Most metals' empty p shells aren't projected on, so their neighbours' counts and shares take in part of that weight.", "The empty d shell of Cs isn't projected on, so the other atoms' shares take in part of that weight.", "The d shell of Pu is wide enough to take in part of the neighbours' states, so its weight in the filled states can be too high.", "These states are calculated without spin–orbit coupling, which would split Br 4p and Cs 5p.", "The remaining notes are on the crystal's structure and ground state.", "With spin–orbit coupling a gap in r²SCAN+U is usually too narrow, so it needn't be nearer the real one than the gap without.", "r²SCAN+U can choose the wrong magnetic order, or give one to a crystal that really has none."], "caution": "The crystal's structure or ground state is in some doubt; see the notes after the results.", "structure": {"cell": {"a": 6.867, "c": 30.2}, "sites": [["Cs", "3a", 0, 0, 0], ["Zn", "6c", 0, 0, 0.2519], ["Pu", "3b", 0, 0, 0.5], ["Br", "6c", 0, 0, 0.3288], ["Br", "18f", -0.0056, 0.3219, 0.1105]], "relaxed_in": "r²SCAN+U (U = 1 eV on Pu)", "starting_structure": "a calculated one from the Alexandria database"}, "values": {"filled_shells": {"Cs 5p": {"electrons_per_atom": 6.0, "centre_eV": -6.81, "lower_mark_eV": -6.9, "upper_mark_eV": -6.7}, "Zn 3d": {"electrons_per_atom": 10.0, "centre_eV": -5.79, "lower_mark_eV": -5.9, "upper_mark_eV": -5.2}, "Pu 6d": {"electrons_per_atom": 1.8, "centre_eV": null, "lower_mark_eV": null, "upper_mark_eV": -1.4}, "Pu 5f": {"electrons_per_atom": 5.2, "centre_eV": -0.62, "lower_mark_eV": -1.8, "upper_mark_eV": 0.0}, "Br 4p": {"electrons_per_atom": 5.5, "centre_eV": -1.68, "lower_mark_eV": -3.5, "upper_mark_eV": -0.5}}, "shares_within_0.3_eV_of_the_valence_band_top_percent": {"Br 4p": 57, "Pu 5f": 41, "Zn 3d": 1, "the rest": 1}, "shares_within_0.3_eV_of_the_conduction_band_bottom_percent": {"Pu 5f": 92, "Br 4p": 6, "the rest": 2}, "shares_of_the_highest_filled_state_percent": {"Pu 5f": 74, "Br 4p": 25, "Zn 3d": 1, "the rest": 1}, "shares_of_the_lowest_empty_state_percent": {"Pu 5f": 92, "Br 4p": 5, "the rest": 2}, "other_spins_edge_below_the_valence_band_top_eV": 0.03, "other_spins_edge_above_the_conduction_band_bottom_eV": 1.68, "top_and_bottom_have_opposite_spins": false}, "ground_state": {"method": "r²SCAN+U", "program": "dft", "energy_above_hull_meV_per_atom": 36, "magnetic_order": "ferromagnetic", "kind_of_order_is_decided_in_this_method": false}, "notes_on_the_results": {"notes": ["Part of Pu 6d lies far down, among the s bands, which pull its lower mark down to −14.3 eV, and can pull its centre too, which comes out at −4.74 eV, so neither is given as a value.", "The highest energy at which Cs 5p holds most of the states is −6.71 eV, and the next band begins 0.80 eV above that.", "The remaining notes are on the crystal's structure and ground state.", "The ground state's moments on plutonium are the spins alone, without the orbital moments that spin–orbit coupling brings. The real moments on plutonium, and their order, may be quite different, or they may vanish.", "The magnetic order is undecided, since the lowest states are too close to rank with confidence.", "An order of the f orbitals strains the crystal by up to 0.4%, which is averaged out in the structure that is given.", "The electrons with a U may settle in several states, and this is the lowest that a search found in this cell."]}, "run_times": {"this_property": ["r²SCAN+U single point with density of states (12 atoms, 75 k-points, 600-point k-mesh for the density of states, spin-polarised): 3.8 min on 16 vCPUs (Intel Xeon)."]}}